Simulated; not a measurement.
{"formula": "MgMoO4", "space_group": "C2/m", "property": "vacancy", "of": {"defect": "Mo vacancy", "site": ["Mo", "4h", 0, 0.2496, 0.5], "charge": 0}, "method": {"name": "r²SCAN supercell, relaxed in a fixed cell", "program": "dft", "known_error": "In 25 pure metals the vacancy's energy was 0.3 eV from the measured one on average and up to 1.1 eV off, and five vacancies other than O's in compounds with a gap were 0.2 to 1.1 eV too low; no alloy or metallic compound was checked, and of magnetic compounds only two oxides, whose O vacancies were 0.3 and 0.9 eV too high."}, "notes": ["It is in a supercell of 96 atoms that repeats every 10.6 Å.", "In the compound the chemical potential of Mo is at most its element's, and wherever it is lower, the vacancy costs less by as much.", "Only the neutral defect was calculated, though in a crystal with a gap a charged one may cost less.", "An element's sites are numbered in the order in which the structure lists them.", "The remaining notes are on the crystal's structure and ground state.", "In a wide-gap oxide of Ti, V, Nb, Ta, Mo or W, the gap in r²SCAN is typically 0 to 15% below the measured edge of absorption, by our tests."], "values": {"formation_energy_with_its_atom_put_in_its_element_eV": 11.77, "element_as": "bcc Mo (space group Im-3m)", "change_of_net_moment_muB": 0.0}, "structure": {"cell": {"a": 10.289, "b": 9.276, "c": 7.042, "beta": 107.12}, "sites": [["Mg", "4g", 0, 0.1793, 0], ["Mg", "4i", 0.201, 0, 0.3579], ["Mo", "4h", 0, 0.2496, 0.5], ["Mo", "4i", 0.2697, 0, 0.905], ["O", "4i", 0.1407, 0, 0.0392], ["O", "4i", 0.1995, 0, 0.6453], ["O", "8j", 0.0417, 0.1527, 0.3037], ["O", "8j", 0.1343, 0.3441, 0.0282], ["O", "8j", 0.1419, 0.3555, 0.6084]], "relaxed_in": "r²SCAN", "starting_structure": "a measured one from the Crystallography Open Database"}, "ground_state": {"method": "r²SCAN", "program": "dft", "energy_above_hull_meV_per_atom": 0, "magnetic_order": "none"}, "notes_on_the_results": {"notes": ["Of the sites that DFT relaxed, the cheapest is Mo1. With no atom moved, it would take 22.86 eV in a run without spin, and perhaps far less with spin.", "Relaxing moves the nearest atoms: 4 O by 0.02 to 1.03 Å inwards. That counts only the distance from the site, and the whole move is up to 1.45 Å. The distances that shorten by 0.4 Å or more, to under 3.6 Å, are 3 O–O from 2.83 to 1.44 Å, 2 Mg–O from 3.87 to 2.93 Å, 2 Mg–O from 4.41 to 3.14 Å, 2 O–O from 2.86 to 2.36 Å, 2 O–O from 4.55 to 3.42 Å and 2 O–O from 4.06 to 3.50 Å.", "The crystal's gap in r²SCAN is 4.11 eV, and the vacancy leaves 2.0 electrons in it, about 0.8 eV above the valence band, and 4.0 electrons in it, about 1.5 eV above the valence band. Further filled levels lie up to about 0.1 eV above the valence band.", "A learned potential (PET-OMat) gave DFT its first guess, and found no other low minimum by pushing the atoms around this vacancy. From the undistorted crystal, DFT reached the same energy. Six further starting structures for DFT, on one of the sites, had a new bond or two between the vacancy's anions. Those gave no clearly lower form. Also relaxed: Mo1 from a starting structure with bonded anions, 0.05 eV higher (its largest move is O's 1.47 Å, its shortest new contact is O–O at 1.33 Å and its highest filled level lies about 2.5 eV above the valence band); Mo1 from a starting structure with bonded anions, 0.28 eV higher (its largest move is O's 1.47 Å, its shortest new contact is O–O at 1.35 Å and its highest filled level lies about 1.8 eV above the valence band). A further site was relaxed only with that potential, which puts Mo2 higher, though it can misrank them."]}, "run_times": {"this_property": ["The learned potential PET-OMat, relaxations of a supercell with a vacancy (95 atoms, 2 defect positions): 4.0 min on 16 vCPUs (AMD EPYC).", "r²SCAN relaxation in a fixed cell, 11 runs (6 k-points): from 43 s (96 atoms, 5 steps) to 3.6 min (95 atoms, 28 steps) on 16 vCPUs (AMD EPYC), summing to 22 min.", "r²SCAN single point, 21 runs (95 atoms): from 33 s to 87 s (both of those: 6 k-points, spin-polarised) on 16 vCPUs (AMD EPYC), summing to 18 min.", "r²SCAN single point, 2 runs (24 atoms): 7 s (24 k-points) and 14 s (48 k-points) on 4 vCPUs.", "Together these used 12 vCPU-hours.", "Its runs, timed or not, include those on the perfect crystal, but not any shared ones behind its element's energy."]}}